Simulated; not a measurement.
{"formula": "CuPdSbSe3", "space_group": "P2_12_12_1", "property": "refractive index and optical absorption", "method": {"name": "r²SCAN by independent particles, moved to HSE06's gap, without excitons, local fields, phonons or spin–orbit coupling", "program": "dft", "known_error": "In our tests on 54 crystals with direct gaps over 1.2 eV, it missed the refractive index measured below the gap by 3% on average, while Abbe numbers were about a quarter too high, and absorption near the edge was often only half the measured."}, "notes": ["The onsets share the error of HSE06's gap. In our tests on nine compounds of Pd, Pt or Ir without moments, none an oxide, fluoride or chloride, HSE06 missed the measured gap by 0.3 eV on average, either way.", "Coordinates of k are in the reciprocal axes of the conventional cell.", "The remaining notes are on the crystal's structure and ground state.", "r²SCAN puts Cu's and Ag's filled d levels too high, so such a compound's gap is typically 0.6 to 1.1 eV too narrow, and can close."], "caution": "Some of these results are doubtful; see the notes after them.", "values": {"refractive_index_at_long_wavelengths": 4.05, "electronic_permittivity": 16.4, "refractive_index_at_589_nm": 4.19, "refractive_index_at_589_nm_by_polarisation": {"along a": 3.68, "along b": 4.31, "along c": 4.63}, "birefringence_at_long_wavelengths": 0.582, "birefringence_at_589_nm": 0.948, "abbe_number": null, "onset_of_direct_absorption_at_1_per_μm_eV": 1.3, "onset_above_band_gap_eV": 0.23, "onset_of_direct_absorption_at_10_per_μm_eV": 1.41, "direct_absorption_at_589_nm_per_μm": 51, "efficiency_of_an_ideal_solar_cell_0.5_μm_thick_by_direct_absorption_percent": 27.0}, "structure": {"cell": {"a": 5.195, "b": 7.931, "c": 13.363}, "sites": [["Cu", "4a", 0.0316, 0.1141, 0.4377], ["Pd", "4a", 0.009, 0.6344, 0.7503], ["Sb", "4a", 0.0531, 0.1247, 0.1314], ["Se", "4a", 0.2192, 0.1339, 0.9138], ["Se", "4a", 0.2316, 0.6303, 0.9155], ["Se", "4a", 0.2504, 0.6183, 0.2039]], "relaxed_in": "r²SCAN", "starting_structure": "a calculated one from the Open Quantum Materials Database"}, "ground_state": {"method": "r²SCAN", "program": "dft", "energy_above_hull_meV_per_atom": 0, "magnetic_order": "none"}, "notes_on_the_results": {"notes": ["Every transition is moved up by 0.55 eV, which makes the least direct gap 1.10 eV, as in HSE06. The band gap in HSE06 is 1.07 eV, and without phonons nothing is absorbed between the two.", "The transition across r²SCAN's least direct gap, at a point near k = (0.33, 0, 0), is weak: its Kane energy 2|p|²/m is 0.10 eV, as a mean over polarisations (0.29 along a, 0.00 along b and 0.00 along c). The first transition at that point whose mean Kane energy is 1 eV or more lies 1.42 eV higher.", "The polarisations' onsets lie close together: their spread, from where one reaches 1 per μm to where all do, is 0.06 eV.", "Up to 8 eV, the mean ε₂, smoothed by 0.1 eV, has peaks of 20 at 1.7 eV and 20 at 2.1 eV.", "Light of 589 nm lies above the direct gap, so the index there is the real part of a complex one, which we haven't tested and which can change fast with the wavelength. The mean index doesn't rise from 656 nm to 486, where it is 4.55 and 3.61, so it has no Abbe number.", "Sunlight (AM1.5G) offers 44.9 mA/cm² above the band gap of 1.07 eV, of which a film 500 nm thick on a mirror, with no reflection at its front, absorbs 38.0. With only the radiative loss of a perfect absorber with that gap, a film's efficiency would be 27.0%. That is as uncertain as the absorption near the edge.", "The shift exceeds the gap that it corrects, so the strength of the absorption near the edge is uncertain. If p, d or f levels of Sb form a band edge, spin–orbit coupling mixes them, which can brighten a weak or forbidden transition, though not one that parity forbids.", "Spin–orbit coupling, which is left out, narrows the least direct gap by 0.06 eV, and may move the onsets by as much."]}, "run_times": {"this_property": ["HSE06 single point with band energies (24 atoms, 30 k-points, bands at 12 k-points): 1.8 min on 32 vCPUs (AMD EPYC).", "r²SCAN single point with independent-particle optics (24 atoms, 60 k-points, 30-point k-mesh for the optics, 322 bands, k·p interpolation between the k-points): 4.2 min on 4 vCPUs (AMD EPYC).", "r²SCAN single point with independent-particle optics (24 atoms, 60 k-points, 1 k-point for the optics, 55 empty bands): 3.1 min on 4 vCPUs (AMD EPYC).", "Together these used 86 vCPU-minutes."]}}